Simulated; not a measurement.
{"series": "Ions by the loss of PF3 from Pt(PF3)ₙ, in the gas", "what_changes": "the number of PF3 ligands, n", "about": "These values are gathered from the members' own records, and the series may have further members that aren't given here. A pair of members is compared in the methods that have both. The methods disagree on it if two put it in opposite orders, each by more than any stated margin, and it's otherwise too close to tell if one is within that margin. Signs are counted likewise. A percentage is null where the mean size is within the margin. Agreement between methods doesn't show that they're right.", "quantities": [{"quantity": "the threshold at 0 K of dissociative attachment, with the electron on what is lost, in eV", "methods_and_checks": ["A threshold is the least energy that an electron has to bring for the parts at rest, with no barrier or resonance calculated, and a negative one means that the step gives out energy. Single points in PySCF, in a triple-zeta basis with diffuse functions (quadruple zeta for CCSD(T)), on ωB97X-D3(BJ) structures, with a shared spin–orbit shift and, unless the value is vertical, zero-point energy. A member may never have been made. Each ion has the lowest form that any start reached. Other isomers weren't searched for, and may lie lower. Thresholds of attachment aren't checked against measurements."], "members": [{"member": "e⁻ + Pt(PF3) → Pt + PF3⁻", "note": "ωB97M-V is 0.48 eV from CCSD(T) for this value, so the main value is unsure. The spin–orbit shift, which is only rough for a transition metal's ions, is 0.36 eV for this value. Its own record has more doubts.", "ωB97M-V": 2.98, "PBE0-D3(BJ)": 3.1, "r²SCAN-D4": 3.4, "B2GP-PLYP-D3(BJ)": 3.43, "CCSD(T)": 3.46}, {"member": "e⁻ + Pt(PF3)2 → Pt(PF3) + PF3⁻", "ωB97M-V": 2.17, "PBE0-D3(BJ)": 2.17, "r²SCAN-D4": 2.21, "B2GP-PLYP-D3(BJ)": 2.3}, {"member": "e⁻ + Pt(PF3)3 → Pt(PF3)2 + PF3⁻", "ωB97M-V": 1.73, "PBE0-D3(BJ)": 1.66, "r²SCAN-D4": 1.66, "B2GP-PLYP-D3(BJ)": 1.76}, {"member": "e⁻ + Pt(PF3)4 → Pt(PF3)3 + PF3⁻", "ωB97M-V": 1.62, "PBE0-D3(BJ)": 1.57, "r²SCAN-D4": 1.58, "B2GP-PLYP-D3(BJ)": 1.74}], "agreement": {"margin": 0.05, "all methods": {"on_each_member's_sign": {"agree": 4, "disagree": 0}, "on_each_pair's_order": {"agree": 5, "disagree": 0, "too_close_to_tell": 1}}, "PBE0-D3(BJ) against ωB97M-V": {"on_each_member's_sign": {"agree": 4, "disagree": 0}, "on_each_pair's_order": {"agree": 6, "disagree": 0}, "mean_difference": 0.0, "mean_absolute_difference_as_percent_of_the_mean_size": 2.8, "mean_absolute_difference_in_changes_between_members_as_percent_of_their_mean_size": 13.7}, "r²SCAN-D4 against ωB97M-V": {"on_each_member's_sign": {"agree": 4, "disagree": 0}, "on_each_pair's_order": {"agree": 6, "disagree": 0}, "mean_difference": 0.0875, "mean_absolute_difference_as_percent_of_the_mean_size": 6.7, "mean_absolute_difference_in_changes_between_members_as_percent_of_their_mean_size": 34.3}, "B2GP-PLYP-D3(BJ) against ωB97M-V": {"on_each_member's_sign": {"agree": 4, "disagree": 0}, "on_each_pair's_order": {"agree": 5, "disagree": 0, "too_close_to_tell": 1}, "mean_difference": 0.182, "mean_absolute_difference_as_percent_of_the_mean_size": 8.6, "mean_absolute_difference_in_changes_between_members_as_percent_of_their_mean_size": 28.1}}}, {"quantity": "the threshold at 0 K of dissociative ionisation, in eV", "methods_and_checks": ["A threshold is the least energy that an electron has to bring for the parts at rest, with no barrier or resonance calculated, and a negative one means that the step gives out energy. Single points in PySCF, in a triple-zeta basis with diffuse functions (quadruple zeta for CCSD(T)), on ωB97X-D3(BJ) structures, with a shared spin–orbit shift and, unless the value is vertical, zero-point energy. A member may never have been made. Each ion has the lowest form that any start reached. Other isomers weren't searched for, and may lie lower. The check that follows covers only the members that are marked as within it. On 16 measured thresholds of dissociative ionisation (of halomethanes, three hydrides and three carbonyls), ωB97M-V is off by a mean of 0.25 eV (2.1%), which passes the limit of 3% that was set beforehand, as do its trends."], "members": [{"member": "e⁻ + Pt(PF3) → Pt⁺ + PF3 + 2 e⁻", "note": "ωB97M-V is 0.59 eV from CCSD(T) for this value, so the main value is unsure. The spin–orbit shift, which is only rough for a transition metal's ions, is 0.47 eV for this value.", "ωB97M-V": 11.28, "PBE0-D3(BJ)": 11.88, "r²SCAN-D4": 12.42, "B2GP-PLYP-D3(BJ)": 12.01, "CCSD(T)": 11.88}, {"member": "e⁻ + Pt(PF3)2 → Pt(PF3)⁺ + PF3 + 2 e⁻", "note": "ωB97M-V lies 0.31 eV outside the other functionals' range for this value, so the main value is unsure. In smaller compounds of transition metals where it did so, CCSD(T) usually lay towards the others.", "ωB97M-V": 10.31, "PBE0-D3(BJ)": 10.62, "r²SCAN-D4": 10.86, "B2GP-PLYP-D3(BJ)": 10.83}, {"member": "e⁻ + Pt(PF3)3 → Pt(PF3)2⁺ + PF3 + 2 e⁻", "ωB97M-V": 9.75, "PBE0-D3(BJ)": 9.98, "r²SCAN-D4": 10.2, "B2GP-PLYP-D3(BJ)": 10.16}, {"member": "e⁻ + Pt(PF3)4 → Pt(PF3)3⁺ + PF3 + 2 e⁻", "ωB97M-V": 9.66, "PBE0-D3(BJ)": 9.69, "r²SCAN-D4": 9.68, "B2GP-PLYP-D3(BJ)": 9.88}], "agreement": {"margin": 0.05, "all methods": {"on_each_member's_sign": {"agree": 4, "disagree": 0}, "on_each_pair's_order": {"agree": 6, "disagree": 0}}, "PBE0-D3(BJ) against ωB97M-V": {"on_each_member's_sign": {"agree": 4, "disagree": 0}, "on_each_pair's_order": {"agree": 6, "disagree": 0}, "mean_difference": 0.292, "mean_absolute_difference_as_percent_of_the_mean_size": 2.9, "mean_absolute_difference_in_changes_between_members_as_percent_of_their_mean_size": 33.0}, "r²SCAN-D4 against ωB97M-V": {"on_each_member's_sign": {"agree": 4, "disagree": 0}, "on_each_pair's_order": {"agree": 6, "disagree": 0}, "mean_difference": 0.54, "mean_absolute_difference_as_percent_of_the_mean_size": 5.3, "mean_absolute_difference_in_changes_between_members_as_percent_of_their_mean_size": 63.8}, "B2GP-PLYP-D3(BJ) against ωB97M-V": {"on_each_member's_sign": {"agree": 4, "disagree": 0}, "on_each_pair's_order": {"agree": 6, "disagree": 0}, "mean_difference": 0.47, "mean_absolute_difference_as_percent_of_the_mean_size": 4.6, "mean_absolute_difference_in_changes_between_members_as_percent_of_their_mean_size": 30.3}}}, {"quantity": "the threshold at 0 K of dissociative attachment, with the electron on what remains, in eV", "methods_and_checks": ["A threshold is the least energy that an electron has to bring for the parts at rest, with no barrier or resonance calculated, and a negative one means that the step gives out energy. Single points in PySCF, in a triple-zeta basis with diffuse functions (quadruple zeta for CCSD(T)), on ωB97X-D3(BJ) structures, with a shared spin–orbit shift and, unless the value is vertical, zero-point energy. A member may never have been made. Each ion has the lowest form that any start reached. Other isomers weren't searched for, and may lie lower. Thresholds of attachment aren't checked against measurements."], "members": [{"member": "e⁻ + Pt(PF3) → Pt⁻ + PF3", "note": "The spin–orbit shift, which is only rough for a transition metal's ions, is 0.40 eV for this value.", "ωB97M-V": 0.88, "PBE0-D3(BJ)": 1.0, "r²SCAN-D4": 1.15, "B2GP-PLYP-D3(BJ)": 1.12, "CCSD(T)": 0.89}, {"member": "e⁻ + Pt(PF3)2 → Pt(PF3)⁻ + PF3", "ωB97M-V": 0.62, "PBE0-D3(BJ)": 0.66, "r²SCAN-D4": 0.62, "B2GP-PLYP-D3(BJ)": 0.64}, {"member": "e⁻ + Pt(PF3)3 → Pt(PF3)2⁻ + PF3", "ωB97M-V": 0.32, "PBE0-D3(BJ)": 0.32, "r²SCAN-D4": 0.25, "B2GP-PLYP-D3(BJ)": 0.34}, {"member": "e⁻ + Pt(PF3)4 → Pt(PF3)3⁻ + PF3", "ωB97M-V": -0.38, "PBE0-D3(BJ)": -0.39, "r²SCAN-D4": -0.44, "B2GP-PLYP-D3(BJ)": -0.32}], "agreement": {"margin": 0.05, "all methods": {"on_each_member's_sign": {"agree": 4, "disagree": 0}, "on_each_pair's_order": {"agree": 6, "disagree": 0}}, "PBE0-D3(BJ) against ωB97M-V": {"on_each_member's_sign": {"agree": 4, "disagree": 0}, "on_each_pair's_order": {"agree": 6, "disagree": 0}, "mean_difference": 0.0375, "mean_absolute_difference_as_percent_of_the_mean_size": 7.7, "mean_absolute_difference_in_changes_between_members_as_percent_of_their_mean_size": 10.5}, "r²SCAN-D4 against ωB97M-V": {"on_each_member's_sign": {"agree": 4, "disagree": 0}, "on_each_pair's_order": {"agree": 6, "disagree": 0}, "mean_difference": 0.035, "mean_absolute_difference_as_percent_of_the_mean_size": 18.2, "mean_absolute_difference_in_changes_between_members_as_percent_of_their_mean_size": 26.5}, "B2GP-PLYP-D3(BJ) against ωB97M-V": {"on_each_member's_sign": {"agree": 4, "disagree": 0}, "on_each_pair's_order": {"agree": 6, "disagree": 0}, "mean_difference": 0.085, "mean_absolute_difference_as_percent_of_the_mean_size": 15.5, "mean_absolute_difference_in_changes_between_members_as_percent_of_their_mean_size": 17.2}}}]}